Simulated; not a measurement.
{"formula": "Ca3Ga5", "space_group": "Cmcm", "property": "orbital make-up of the electronic states", "method": {"name": "r²SCAN, with Löwdin's projections of the states", "program": "our DFT code", "known_error": "In our tests on 61 crystals, our DFT code and VASP agreed within 0.05 eV on a centre and 1 point on a share nine times in ten, but another choice of orbitals often changes a share by 10 to 60% of itself, and typically moves a centre by 0.1 eV, or by 0.3 for an early metal's d and 0.7 for a metal's p."}, "notes": ["Our DFT code projects the states on free atoms' orbitals, made orthogonal by Löwdin's method, and our own script averages over energy, so counts and shares are approximate.", "A shell's centre is the mean energy of the middle 80% of its filled states, over all its element's atoms, and its marks are the means around their 10% and 90% points. Its count includes its share of the bonds, so a formally empty shell has one too.", "Energies are from the Fermi level, and states are counted down to −17 eV. A shell may have gaps between its marks, so its centre is a mean and needn't be a level. Weight in a distant band can pull a mark far out, and the centre too.", "Densities of states are of both spins, and are converged to about 5%, except beside narrow peaks and in dips. Those at the Fermi level are averaged over about 0.1 eV, so beside a steep edge they take in its tail.", "The rest of the states lies in shells that aren't named, such as most elements' outer s, or in no orbital, as between the atoms. Most metals' empty p shells aren't projected on, so their neighbours' counts and shares take in part of that weight.", "The empty d shell of Ca is projected on for the shares, and not for the counts.", "The d shell of Ca is wide enough to take in part of the neighbours' states, so its weight at the Fermi level can be too high."], "structure": {"cell": {"a": 4.424, "b": 10.715, "c": 14.946}, "sites": [["Ca", "4c", 0, 0.1294, 0.25], ["Ca", "8f", 0, 0.4107, 0.1094], ["Ga", "4c", 0, 0.8353, 0.25], ["Ga", "8f", 0, 0.116, 0.0335], ["Ga", "8f", 0, 0.2922, 0.5996]], "relaxed_in": "r²SCAN", "starting_structure": "a calculated one from the Materials Project"}, "values": {"filled_shells": {"Ga 4s": {"electrons_per_atom": 1.2, "centre_eV": -6.46, "lower_mark_eV": -9.1, "upper_mark_eV": -2.6}, "Ga 4p": {"electrons_per_atom": 2.6, "centre_eV": -2.59, "lower_mark_eV": -7.0, "upper_mark_eV": -0.6}}, "states_at_the_fermi_level_per_eV_per_atom": 0.24, "mean_states_per_eV_per_atom_in_ranges_from_the_fermi_level": {"−1.5 to 0 eV": 0.46, "−0.3 to 0 eV": 0.26, "0 to 0.3 eV": 0.23, "0 to 1.5 eV": 0.42}, "shares_at_the_fermi_level_percent": {"Ga 4p": 56, "Ca 3d": 33, "Ga 4s": 6, "the rest": 5}, "states_at_the_fermi_level_per_eV_per_atom_of_its_element": {"Ca 3d": 0.21, "Ga 4s": 0.024, "Ga 4p": 0.21}}, "ground_state": {"method": "r²SCAN", "program": "our DFT code", "energy_above_hull_meV_per_atom": 0, "magnetic_order": "none"}, "notes_on_the_results": {"notes": ["Within 1.5 eV of the Fermi level the density of states, per eV and atom and averaged over about 0.1 eV, is highest (0.67) at −0.95 eV. It stays above half of that from −2.63 to −0.38 eV, which reaches beyond those 1.5 eV. Within 1.5 eV of the Fermi level it is lowest (0.21) at +0.20 eV."]}, "run_times": {"this_property": ["Our DFT code, r²SCAN single point with density of states, 2 runs (16 atoms, 243 k-points, 1,280-point k-mesh for the density of states): 54 to 59 s each on 16 vCPUs (AMD EPYC).", "Of these, the runs added for the analysis of the shells (methods run: r²SCAN) used 14 vCPU-minutes.", "Of these, the runs added for the analysis of the Fermi level (methods run: r²SCAN) used 16 vCPU-minutes.", "A calculation may also rest on runs that weren't added for it."]}}